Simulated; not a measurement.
{"formula": "C22H36CuN6O12", "space_group": "P-1", "property": "band gap", "method": {"name": "HSE06, without phonons or spin–orbit coupling", "program": "dft", "known_error": "In our tests on nine magnetic oxides of copper, HSE06's gap was always wider than the measured one, by 1.4 eV on average."}, "notes": ["The least direct gap is taken within one spin.", "Excitations within a partly filled d shell can absorb light far below this gap.", "Coordinates of k are in the reciprocal axes of the conventional cell.", "The remaining notes are on the crystal's structure and ground state.", "r²SCAN binds monovalent Cu in oxides too weakly against divalent Cu and the metal, by about 0.1 eV for each Cu atom in our test against measurement. So it makes Cu₂O unstable against CuO and Cu, though the real one is stable.", "r²SCAN+rVV10 can choose the wrong magnetic order, or give one to a crystal that really has none."], "caution": "The crystal's structure or ground state is in some doubt; see the notes after the results.", "structure": {"cell": {"a": 7.059, "b": 9.129, "c": 11.025, "alpha": 73.96, "beta": 84.89, "gamma": 68.4}, "sites": [["N", "2i", 0.1301, 0.7613, 0.0323], ["N", "2i", 0.3053, 0.4994, 0.0981], ["N", "2i", 0.3805, 0.0161, 0.6285], ["H", "2i", 0.0019, 0.6581, 0.3298], ["H", "2i", 0.0723, 0.5916, 0.77], ["H", "2i", 0.063, 0.0876, 0.6216], ["H", "2i", 0.0994, 0.5666, 0.5531], ["H", "2i", 0.1842, 0.107, 0.4721], ["H", "2i", 0.2069, 0.7156, 0.4847], ["H", "2i", 0.201, 0.9107, 0.5713], ["H", "2i", 0.1903, 0.4638, 0.3539], ["H", "2i", 0.2544, 0.7883, 0.2424], ["H", "2i", 0.299, 0.1061, 0.9452], ["H", "2i", 0.3208, 0.2451, 0.6624], ["H", "2i", 0.36, 0.5073, 0.5185], ["H", "2i", 0.3808, 0.9165, 0.9594], ["H", "2i", 0.4022, 0.3894, 0.1581], ["H", "2i", 0.4266, 0.2233, 0.5123], ["H", "2i", 0.3848, 0.1157, 0.2454], ["H", "2i", 0.4521, 0.594, 0.2718], ["H", "2i", 0.419, 0.8747, 0.3488], ["Cu", "1a", 0, 0, 0], ["C", "2i", 0.0015, 0.79, 0.8251], ["C", "2i", 0.1203, 0.6885, 0.9407], ["C", "2i", 0.1628, 0.5898, 0.3543], ["C", "2i", 0.1962, 0.0318, 0.5691], ["C", "2i", 0.2099, 0.5953, 0.4845], ["C", "2i", 0.2301, 0.5227, 0.9818], ["C", "2i", 0.2438, 0.6438, 0.1267], ["C", "2i", 0.2649, 0.3865, 0.9245], ["C", "2i", 0.2894, 0.6594, 0.2499], ["C", "2i", 0.4288, 0.1615, 0.6126], ["C", "2i", 0.4857, 0.8782, 0.7109], ["O", "2i", 0.013, 0.2825, 0.2589], ["O", "2i", 0.0842, 0.062, 0.1892], ["O", "2i", 0.187, 0.4209, 0.8168], ["O", "2i", 0.2651, 0.0171, 0.9276], ["O", "2i", 0.3666, 0.2443, 0.9878], ["O", "2i", 0.4458, 0.7512, 0.7368]], "relaxed_in": "r²SCAN+rVV10", "starting_structure": "a measured one from the Crystallography Open Database"}, "values": {"band_gap_eV": 3.79, "gap_type": "indirect", "valence_top_at": "zone-boundary point k = (0.5, 0.5, 0.5)", "conduction_bottom_at": "zone-boundary point k = (0, 0.5, 0)", "least_direct_gap_eV": 3.82, "least_direct_gap_at": "zone-boundary point k = (0.5, 0.5, 0.5)", "sizes_of_the_largest_moments_within_atomic_spheres_μB": {"Cu": 0.77}}, "ground_state": {"method": "r²SCAN+rVV10", "program": "dft", "energy_above_hull_meV_per_atom": 136, "band_gap_eV": 1.79, "magnetic_order": "ferromagnetic", "kind_of_order_is_decided_in_this_method": false}, "notes_on_the_results": {"notes": ["Both edges belong to the minority spin.", "The remaining notes are on the crystal's structure and ground state.", "Its volume ends 7% smaller than in the measured structure from which it began. The calculation leaves out thermal and zero-point expansion.", "The magnetic order is undecided, since the lowest states are too close to rank with confidence. The spins lie 7.1 Å or more apart and hardly couple, so they would be paramagnetic at all but the lowest temperatures."]}, "run_times": {"this_property": ["HSE06 single point with band energies (77 atoms, 18 k-points, bands at 6 k-points, spin-polarised): 92 s on 32 vCPUs (Intel Xeon)."]}}